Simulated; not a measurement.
{"formula": "TeO2", "space_group": "Fdd2", "property": "point defect", "of": {"defect": "Yb on Te's site"}, "method": {"name": "r²SCAN supercell at one k-point, searched from several starting structures in PBEsol, corrected for its size, and set against HSE06's band edges", "program": "VASP 6.6.1, with our DFT code for the band edges and the permittivity, and pydefect 0.10.1 for the correction", "known_error": "Levels of a 4f shell weren't checked against measurement, but in r²SCAN Eu's lay 1.1 and 2.9 eV nearer the valence band, in two crystals, than an empirical model of spectra puts them; formation energies were 0.5 eV off for Schottky and Frenkel pairs, nearly all in halides, and a like calculation of neutral oxygen vacancies was 0.8 eV off."}, "notes": ["Charges from +2 to −2 were calculated, in a supercell of 54 atoms whose images lie 10.0 Å apart. There, at one mean-value k-point, away from Γ, VASP relaxed 15 defect structures with PBEsol, and then, with r²SCAN, the best at each charge that the defect held. A relaxation stops, often at its first step in the second functional, once it is predicted to gain under 4 meV more in the first or 8 meV in the second, and that gain is counted. One that runs out of steps may have up to 50 meV left. The size correction (after Kumagai and Oba) uses a static permittivity of 5 to 28 by axis.", "The band edges are HSE06's, by our DFT code, 4.4 eV apart. Aligned by the mean electrostatic potential, HSE06's valence-band top lies 0.55 eV below r²SCAN's, and its conduction-band bottom 0.31 eV above r²SCAN's, whose gap is 3.54 eV with the supercell's settings. These values leave out spin–orbit coupling, which narrows the ground state's gap by 0.04 eV. Unless it is said below, a deep level stays put while those edges move, so its depth changes by that edge's shift.", "Each charge's spin was chosen at a k-point that splits degenerate levels, and in PBEsol unless another came close there, so a higher one may be the true one. Only the nearest neighbours are listed, so longer bonds may be left out.", "The remaining notes are on the crystal's structure and ground state.", "The gap in r²SCAN is typically 20 to 30% too narrow, by our tests."], "caution": "Some of these results are doubtful; see the notes after them.", "values": {"stable_charges": null, "transition_levels": null, "formation_energy_with_fermi_level_at_valence_band_top_eV": null, "formation_energy_with_fermi_level_in_mid_gap_eV": null}, "structure": {"cell": {"a": 8.207, "b": 10.389, "c": 4.496}, "sites": [["Te", "8a", 0, 0, 0], ["O", "16b", 0.1015, 0.1879, 0.9641]], "relaxed_in": "r²SCAN", "starting_structure": "a calculated one from the Alexandria database"}, "ground_state": {"method": "r²SCAN", "program": "our DFT code", "energy_above_hull_meV_per_atom": 15, "magnetic_order": "none"}, "notes_on_the_results": {"notes": ["The defect's levels aren't settled, since at a charge of +2, 0, −1 and −2 a run didn't finish or didn't settle.", "The study goes on without counting those runs of the defect, so none of the numbers below is settled. That leaves no calculated state at a charge of +2 and −2, though one there may be stable. It may lie far lower, so any formation energy below may be far too high, and any charge beyond those that were calculated is a guess. As the Fermi level rises through the gap, the defect's charge goes from +1 to −1. (+1/−1) lies 0.86 eV above the valence-band top and 3.54 eV below the conduction-band bottom. It takes more than one electron at once, but there the charge 0 lies 0.02 eV higher, so near that a negative U isn't shown.", "At a charge of −1, with one unpaired electron and 92% of the atoms' spin on one Yb, it has 4 O at 2.11 to 2.19 Å, where Te had 4 O at 1.89 to 2.13 Å, and lies 0.5 Å off the site. At a charge of +1, with three unpaired electrons and 32% of the atoms' spin on one Yb, it has 5 O at 2.15 to 2.58 Å, where Te had 4 O at 1.89 to 2.13 Å, and lies 0.6 Å off the site.", "Formation energy, not settled: 1.74 eV with the Fermi level in mid-gap (2.23 eV at the valence-band top and −0.46 eV at the conduction-band bottom), under the conditions of growth that favour the defect most, with chemical potentials, counted from the elements at 0 K, of −7.88 eV for Yb and −0.93 eV for Te, in equilibrium with O₂ gas at 1000 K and 1 bar and solid Yb₂Te₅O₁₃ from the Materials Project. Where the energy is below zero, the defect would form until it had moved the Fermi level.", "At a charge of +1 the defect can capture an electron from the conduction-band bottom, which frees 3.53 eV. Its luminescence isn't settled, since its levels aren't, so these numbers are only for information. The atoms then move, by 3.7 amu^½ Å in mass-weighted distance, and give 0.83 eV to phonons, so the emission peaks at 2.70 eV. Of that relaxation, 0.22 eV is the correction for the cell's size, mostly for the ions' polarisation beyond it. The motion and its forces are only those within the cell. By the forces that set off that motion, the phonons' mean energy is 39 meV, and so the Huang–Rhys factor is 21. That makes the band 0.42 eV wide at half its height in the cold, and 0.53 eV at 300 K. The two states' parabolas cross 2.2 eV up, which is the classical barrier to capture without light. Any error in HSE06's gap passes into these energies. This capture is at the level (+1/0), 0.87 eV above the valence-band top and 3.53 eV below the conduction-band bottom. That isn't among the levels above, since the state at a charge of 0 misses being stable by 0.02 eV where it comes nearest. In that state, with two unpaired electrons and 48% of the atoms' spin on one Yb, it has 4 O at 2.14 to 2.22 Å, where Te had 4 O at 1.89 to 2.13 Å, and lies 0.5 Å off the site.", "At a charge of +2, 0, −1 and −2 at least one starting structure didn't settle, or rearranged the whole cell, and is left out. Where Yb has a partly filled d or f shell, its levels are less sure, since r²SCAN misplaces such a shell. Spin–orbit coupling is left out, though it is strong in the f shell of Yb.", "The remaining notes are on the crystal's structure and ground state.", "The crystal lies 15 meV per atom above another structure of this formula, a measured one (COD 1520934) in space group P2_12_12_1.", "Another structure of this formula, a measured one (COD 1530871) in space group P4_32_12, lies 14 meV per atom below the crystal."]}, "run_times": {"this_property": ["Our DFT code, r²SCAN single point (6 atoms, 5×5×5 k-mesh): 5 s on 4 vCPUs (AMD EPYC).", "Our DFT code, HSE06 single point with band energies (6 atoms, 75 k-points, bands at 3 k-points): 23 s on 16 vCPUs (AMD EPYC).", "Our DFT code, r²SCAN single point with band energies (6 atoms, 7×7×7 k-mesh, bands at 4 k-points): 8 s on 4 vCPUs (AMD EPYC).", "Our DFT code, r²SCAN DFPT Γ-point phonons, permittivity and Born charges with their ground state (6 atoms, 5×5×5 k-mesh, further k-points of its own for the field's response): 11 s on 16 vCPUs (AMD EPYC).", "pydefect, finite-size charge corrections, 7 runs: 2 to 3 s each on 4 vCPUs (AMD EPYC), summing to 16 s.", "Its runs, timed or not, include those on the perfect crystal, and any on an element, but not those behind its hull of competing phases."]}}